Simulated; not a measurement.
{"formula": "Ca2NiIrO6", "space_group": "C2/m", "property": "band gap and magnetic moments under pressure", "method": {"name": "r²SCAN+U (U = 2.4 eV on Ni), from cells of slightly less and more volume with the shape and atoms relaxed, at 0 K", "program": "dft", "known_error": "In our tests of r²SCAN on nine mostly stiff crystals without moments, the gap's dE/d ln V was on average 1.0 eV from the measured one and its dE/dP 7 meV per GPa, though a soft crystal's error per GPa can be many times that, and those tests say nothing of a magnet's slopes."}, "notes": ["The slopes leave out spin–orbit coupling, which can change them.", "The remaining notes are on the crystal's structure and ground state.", "With spin–orbit coupling a gap in r²SCAN+U is usually too narrow, so it needn't be nearer the real one than the gap without.", "The magnetic orders were compared without spin–orbit coupling, which is strong on Ir, and can change which is lowest.", "r²SCAN+U can choose the wrong magnetic order, or give one to a crystal that really has none."], "caution": "Some of these results are doubtful; see the notes after them.", "values": {"gap_slope_with_pressure_meV_per_GPa": -2.9, "gap_slope_with_log_volume_eV": 0.44, "least_direct_gap_slope_with_log_volume_eV": 0.46, "log_moment_slope_with_log_volume": 0.26, "hydrostatic_bulk_modulus_GPa": 153}, "structure": {"cell": {"a": 9.39, "b": 5.426, "c": 5.494, "beta": 125.26}, "sites": [["Ca", "4i", 0.2498, 0, 0.7338], ["Ni", "2a", 0, 0, 0], ["Ir", "2d", 0, 0.5, 0.5], ["O", "4i", 0.2593, 0, 0.1606], ["O", "8j", 0.0548, 0.254, 0.3132]], "relaxed_in": "r²SCAN+U (U = 2.4 eV on Ni)", "starting_structure": "a calculated one from the Alexandria database"}, "ground_state": {"method": "r²SCAN+U", "program": "dft", "energy_above_hull_meV_per_atom": 26, "band_gap_eV": 0.67, "band_gap_with_spin_orbit_eV": 0.55, "magnetic_order": "antiferromagnetic"}, "notes_on_the_results": {"notes": ["With 2% less and more volume (steps of 0.02 in ln V), and the shape and atoms relaxed, in the same magnetic order, the pressure changes by +3.21 and −2.92 GPa, which is a bulk modulus of 153 GPa. Each 1% of volume changes a by 0.33%, b by 0.39% and c by 0.21%, and the angles too.", "The r²SCAN+U gap changes by −9 meV when squeezed and by +8 meV when stretched, so dE/d ln V is 0.44 eV and dE/dP is −2.9 meV per GPa.", "The least direct gap changes by −10 meV when squeezed and by +9 meV when stretched, so its dE/d ln V is 0.46 eV and its dE/dP is −3.0 meV per GPa.", "The integral of the spin density's size, which is 0.46 μB per atom, changes by −0.55% when squeezed and by +0.50% when stretched, so d ln m/d ln V is 0.26.", "A slope of under 1 eV in the volume is within the method's error, so even its sign is unsure.", "The remaining notes are on the crystal's structure and ground state.", "The crystal lies 26 meV per atom above another structure of this formula, one from the Materials Project in space group P2_1/c.", "In its magnetic order, a distortion shifts atoms by up to 0.03 Å, which is averaged out in the structure that is given.", "The crystal has moments on Ir, which has no U, and in our tests on such compounds the gap in r²SCAN+U was typically a third of HSE06's."]}, "run_times": {"this_property": ["r²SCAN+U relaxation in a fixed cell, 7 runs (20 atoms, 196 k-points, spin-polarised): from 42 s to 94 s (both of those: 5 steps) on 16 vCPUs, summing to 8.8 min.", "r²SCAN+U single point with band energies, 3 runs (20 atoms, 196 k-points, spin-polarised): from 26 s (bands at 54 k-points) to 49 s (bands at 63 k-points) on 16 vCPUs, summing to 2.0 min.", "Together these used 2.9 vCPU-hours."]}}